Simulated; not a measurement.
{"formula": "Ca5Ge2P6", "space_group": "Pbam", "property": "lattice thermal conductivity", "of": {"temperature_K": 600}, "method": {"name": "the phonons' Boltzmann equation with three-phonon, four-phonon and isotope scattering, and wave-like tunnelling between branches, on forces from r²SCAN", "program": "The DFT code, phono3py 4.13 and FourPhonon 1.3, with our own scripts for the force constants", "known_error": "In our test of r²SCAN near 300 K on 44 crystals that are bonded in three dimensions, it lay typically 13% above single crystals' measured values and 50% above polycrystals', and one in ten was off by a factor of 2."}, "notes": ["The crystal is taken as perfectly ordered, and any mixing of its elements on one kind of site, as in a solid solution, would usually lower the conductivity, and greatly if their masses differ widely.", "The conductivity is a mean over directions, for the perfect lattice as it is at 0 K, whether or not that survives to this temperature.", "The force constants were fitted to the forces in 54 randomly displaced supercells, without the long-range forces of Born charges, for which the crystal's gap in r²SCAN is too narrow.", "The strongest bonds set the cubic forces' share, which says little of a loosely held atom.", "The carriers' medians are weighted by the heat that each mode carries, and that of the free path needn't be the product of the other two. These medians follow whichever modes still carry the heat, so more scattering can raise them.", "The carriers' speed along a direction is only its part that way, and the figures that name no direction are of the mean.", "Branches are counted from the lowest at each wavevector.", "The phonons' mesh has 195 wavevectors, and a listed mode's share of the heat is that of all its equivalent wavevectors together. The modes nearest Γ also stand for the longer waves that the mesh misses, so their shares, and those of the lowest frequencies, depend on the mesh.", "Tunnelling between branches is in the conductivity, and is left out of the shares of the heat and of the medians.", "An element's sites are numbered in the order in which the structure lists them.", "Wavevectors q are in the reciprocal axes of the conventional cell."], "caution": "The crystal's structure or ground state is in some doubt; see the notes after the results.", "values": {"conductivity_W_per_m_K": 1.8, "conductivity_by_axis_W_per_m_K": {"a": 1.6, "b": 1.1, "c": 2.7}, "isotopically_pure_conductivity_W_per_m_K": 1.8, "conductivity_in_100_nm_grains_W_per_m_K": 1.6, "conductivity_by_axis_within_one_100_nm_grain_W_per_m_K": {"a": 1.4, "b": 0.96, "c": 2.4}, "frequency_below_which_heat_is_carried_in_100_nm_grains_cm-1": {"50%": 74, "90%": 169}, "percent_of_heat_by_the_lowest_three_branches_in_100_nm_grains": 45, "lattice_thermal_diffusivity_mm2_per_s": 0.99, "isochoric_heat_capacity_MJ_per_m3_K": 1.81, "heat_carriers": {"median_free_path_nm": 9.1, "median_speed_km_per_s": 2.9, "median_lifetime_ps": 3.1, "percent_of_heat_capacity_that_carries_half_the_heat": 1.3}, "heat_carriers_along_the_best_direction": {"median_speed_km_per_s": 2.0, "median_lifetime_ps": 2.4, "percent_of_heat_capacity_that_carries_half_the_heat": 1.7}, "heat_carriers_along_the_worst_direction": {"median_speed_km_per_s": 2.2, "median_lifetime_ps": 4.2, "percent_of_heat_capacity_that_carries_half_the_heat": 0.38}, "frequency_below_which_heat_is_carried_cm-1": {"50%": 67, "90%": 160}, "percent_of_heat_by_frequency_cm-1": {"0 to 50": 32, "50 to 75": 25, "75 to 100": 16, "100 to 125": 9, "125 to 150": 6, "150 to 175": 5, "175 to 200": 3, "200 to 225": 1, "over 225": 4}, "percent_of_heat_by_branch": {"1": 15, "2": 22, "3": 14, "4": 6, "5": 6, "6": 3, "7 to 78": 34}, "modes_that_carry_the_most_heat": [{"branch": 3, "at": "q = (0, 0, 1/13)", "equivalent_wavevectors": 2, "frequency_cm-1": 42, "speed_km_per_s": 6.1, "lifetime_ps": 14, "percent_of_heat": 4.6}, {"branch": 2, "at": "q = (0, 1/3, 1/13)", "equivalent_wavevectors": 4, "frequency_cm-1": 39, "speed_km_per_s": 3.6, "lifetime_ps": 14, "percent_of_heat": 3.1}, {"branch": 2, "at": "q = (1/5, 0, 1/13)", "equivalent_wavevectors": 4, "frequency_cm-1": 35, "speed_km_per_s": 3.8, "lifetime_ps": 14, "percent_of_heat": 3.0}, {"branch": 3, "at": "q = (1/5, 0, 0)", "equivalent_wavevectors": 2, "frequency_cm-1": 37, "speed_km_per_s": 5.9, "lifetime_ps": 11, "percent_of_heat": 2.8}, {"branch": 2, "at": "q = (1/5, 1/3, 1/13)", "equivalent_wavevectors": 8, "frequency_cm-1": 43, "speed_km_per_s": 3.4, "lifetime_ps": 7.8, "percent_of_heat": 2.7}, {"branch": 3, "at": "q = (1/5, 0, 1/13)", "equivalent_wavevectors": 4, "frequency_cm-1": 51, "speed_km_per_s": 5.5, "lifetime_ps": 5.4, "percent_of_heat": 2.4}, {"branch": 2, "at": "q = (1/5, 1/3, 0)", "equivalent_wavevectors": 4, "frequency_cm-1": 39, "speed_km_per_s": 3.6, "lifetime_ps": 9.6, "percent_of_heat": 2.3}, {"branch": 1, "at": "q = (1/5, 1/3, 1/13)", "equivalent_wavevectors": 8, "frequency_cm-1": 42, "speed_km_per_s": 3.4, "lifetime_ps": 6.2, "percent_of_heat": 2.1}], "heat_capacity_weighted_anharmonic_linewidth_percent_of_frequency": 3.4, "cubic_forces_at_classical_thermal_displacements_percent_of_harmonic": 27, "four_phonon_percent_of_heat_carrying_phonons_scattering": 9, "tunnelling_percent_of_conductivity": 19}, "structure": {"cell": {"a": 10.996, "b": 13.564, "c": 3.9}, "sites": [["Ca", "2a", 0, 0, 0], ["Ca", "4g", 0.071, 0.2481, 0], ["Ca", "4g", 0.161, 0.5073, 0], ["Ge", "4h", 0.1784, 0.7175, 0.5], ["P", "4g", 0.1821, 0.8263, 0], ["P", "4h", 0.0123, 0.6134, 0.5], ["P", "4h", 0.1587, 0.101, 0.5]], "relaxed_in": "r²SCAN", "starting_structure": "a calculated one from the Alexandria database"}, "ground_state": {"method": "r²SCAN", "program": "dft", "energy_above_hull_meV_per_atom": 49, "magnetic_order": "none"}, "notes_on_the_results": {"notes": ["The conductivity would be 9% higher without four-phonon scattering, and 1% lower in the relaxation-time approximation.", "Our own correction for the longest sound waves, which phono3py's mesh samples poorly, gives 10% of the conductivity.", "The grains' walls are taken to scatter every phonon. The conductivity in grains includes 0.33 W/(m K) of tunnelling, which was calculated again with the walls' scattering added to the modes' widths. The values by axis within one grain include tunnelling.", "Tunnelling isn't calculated again for the mean values without four-phonon scattering and with one isotope of each element, but is held at 0.33 W/(m K).", "By the fitted force constants, the lowest optical mode at Γ is 49 cm⁻¹, moving the atoms mostly along c, with 41% of its kinetic energy on Ge, 31% on P (15% on P1) and 28% on Ca (17% on Ca2 and 10% on Ca3); and the lowest mode of the waves that double the cell, at q = (0, 1/2, 0), is 31 cm⁻¹, moving the atoms mostly along c, with 35% of its kinetic energy on Ca (16% on Ca2 and 14% on Ca3), 33% on P (13% on P1 and 11% on P2) and 32% on Ge. Under 40 cm⁻¹ the fit can be off by tens of cm⁻¹, and can hide a weak instability. A mode can be low because its atoms are heavy, so these shares needn't show which atom is held most loosely.", "A separate calculation of its harmonic spectrum, by frozen waves, found no imaginary mode at its own wavevectors.", "The remaining notes are on the crystal's structure and ground state.", "In r²SCAN, a gap as narrow as this crystal's is often half the real one, or less."]}, "run_times": {"this_property": ["Drawing of randomly displaced supercells: 1 s on 4 vCPUs (AMD EPYC).", "r²SCAN single point, 58 runs: from 27 s (78 atoms, 14 k-points) to 7.2 min (130 atoms, 24 k-points) on 16 vCPUs, summing to 2.0 h.", "phono3py and FourPhonon, phonon Boltzmann transport with three-phonon scattering and randomly sampled four-phonon processes, after a fit of force constants to given forces (26 atoms, 195 three-phonon q-points): 6.5 min on 16 vCPUs (AMD EPYC).", "Together these used 33 vCPU-hours."]}}